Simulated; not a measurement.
{"formula": "CdSiP2", "space_group": "I-42d", "property": "relaxed structure and ground state", "method": {"name": "revPBE", "program": "dft", "in_general": "The crystal is relaxed with density functional theory in a plane-wave PAW code, using revPBE, a GGA functional, with spin. DFT starts from a learned potential's guess (PET-MAD or PET-OMat) where that lies near the starting structure, and from the starting structure too where the guess goes far. A few collinear magnetic orders are tried wherever a moment survives, and the relaxation keeps the starting symmetry unless such an order lowers it. All this is at 0 K, for perfectly ordered crystals, without zero-point energy, spin–orbit coupling, a Hubbard U or long-range dispersion forces."}, "values": {"volume_Å3_per_atom": 22.09, "density_g_per_cm3": 3.81, "formation_energy_eV_per_atom": -0.219, "band_gap_eV": 1.51, "least_direct_gap_eV": 1.51, "magnetic_order": "none"}, "structure": {"cell": {"a": 5.768, "c": 10.623}, "sites": [["Cd", "4a", 0, 0, 0], ["Si", "4b", 0, 0, 0.5], ["P", "8d", 0.2969, 0.25, 0.125]], "relaxed_in": "revPBE", "starting_structure": "a calculated one from the Open Quantum Materials Database", "before_relaxation": {"space_group": "I-42d", "cell": {"a": 5.714, "c": 10.494}, "sites": [["Cd", "4a", 0, 0, 0], ["Si", "4b", 0, 0, 0.5], ["P", "8d", 0.296, 0.25, 0.125]]}}, "notes_on_the_results": {"notes": ["Relaxed CdSiP₂: space group I-42d, 8 atoms in the primitive cell, 22.09 Å³ per atom, 3.81 g/cm³", "Neighbours: Cd has 4 P at 2.60 Å [CdP₄ tetrahedron, angles 105 to 119°]. Si has 4 P at 2.28 Å [SiP₄ tetrahedron]. P has 2 Si at 2.28 Å (118° apart) and 2 Cd at 2.60 Å. The shortest Cd–Cd distance is 3.92 Å, Cd–Si 3.92 Å and Si–Si 3.92 Å.", "Formation energy: −0.219 eV per atom, from hcp Cd (space group P6_3/mmc), Si (space group Fd-3m) and black P (space group Cmce; measured enthalpies start from red P or else from white P, which lies higher).", "Magnetism: no moments survive from a start with parallel spins.", "Band gap (revPBE): 1.51 eV, direct, at Γ."]}, "run_times": {"this_calculation": ["revPBE single point, 2 runs (8 atoms): 8 s (245 k-points) and 12 s (75 k-points, spin-polarised) on 4 vCPUs (Intel Xeon).", "revPBE relaxation (8 atoms, 75 k-points, 5 steps): 16 s on 4 vCPUs (Intel Xeon).", "revPBE single point with band energies, 2 runs (8 atoms, 75 k-points): 6 s (bands at 11 k-points) and 9 s (bands at 38 k-points) on 4 vCPUs (Intel Xeon).", "Together these used 3.4 vCPU-minutes."]}}